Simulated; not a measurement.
{"material": "amorphous Al₀.₉Sr₀.₁O₀.₈₈N₀.₃₈ on GaN", "family": "amorphous insulators on GaN and silicon carbide", "design": {"channel": "GaN", "host": "Al", "guest": "Sr", "share": 0.1, "nitrogen": 0.3}, "what": "band alignment of amorphous Al₀.₉Sr₀.₁O₀.₈₈N₀.₃₈ on GaN(0001)", "method": "The line-up is the mean of 10 stacks in r²SCAN, and the insulator's edges are the median of 6 vibrating cells in dielectric-dependent PBE0. All were quenched with the learned potential PET-MAD. The channel's edges are HSE06's, with spin–orbit coupling. The code is our DFT code, but for the channel's lattice and spin–orbit shift and the permittivity, which are VASP's. The interfaces are abrupt, with no interlayer. A stack has a gap if r²SCAN gives it over 0.3 eV at its one k-point. The others are averaged in, and the barriers are unsound if they are the majority. The optical permittivity is from r²SCAN in VASP.", "check_against_measurements": {"summary": "Barriers for holes were compared with 18 photoemission values from three groups, mostly of simple oxides on GaN. A change of insulator within one group's values was 0.63 eV off, against 1.03 eV for predicting no change, but among the metal oxides alone it was hardly better than predicting no change. Barriers for electrons failed the same check (1.6 eV off, no better than no change), and oxynitrides, the interface's own dipole and the other properties are unchecked.", "properties": {"barrier for holes": {"bar": "missed, with an error in a change of 0.63 eV, where 0.5 was allowed and predicting no change gives 1.03", "least_change_taken_as_resolved": "0.65 eV"}}, "failed": {"barrier for electrons": "an error in a change of 1.63 eV, against a bar of 0.50 and 1.60 for predicting no change"}}, "known_limit": "Against 12 measured cases on GaN and SiC, ten of this method's conduction edges were within about 0.8 eV, as often high as low. MgO's was about 3 eV too low, and that of an oxide of Al and Ti 1.5 eV too high. So a change in the barrier for electrons between insulators was no better than predicting none.", "caveats": ["By our own rule, a cell is partly crystallised if its cations' strongest Bragg peak is over half a perfect crystal's. Glassy ones have 0.15 to 0.4 of it, and some lie between.", "The hybrid's gaps of these glasses can miss those of real films by about 2 eV either way. Silica's is 9.9 eV against a measured 8.9 (Afanas'ev and Stesmans, 2000), and MgO's barriers on GaN are 2.3 eV for holes and 0.1 for electrons, against a measured 1.2 and 2.8 (Supardan and colleagues, 2019)."], "against_photoemission": "This very pair wasn't compared. In the check's Al₂O₃ on GaN, the insulator's conduction edge over the channel's valence edge is 0.13 eV above the median of 3 series of measurements (whose values span 0.8 eV), and the barrier for holes is within 0.1 eV of the median of 2 series of measurements (whose values span 0.8 eV). Nitrogen moves the valence edge, and this design may miss by another amount.", "percent_of_stacks_with_a_gap": 80.0, "channel_gap_ev": 3.154, "values": {"electron_barrier_ev": 1.945, "hole_barrier_ev": -0.023, "insulator_gap_ev": 5.076}, "standard_errors_of_sampling": {"electron_barrier_ev": 0.179, "hole_barrier_ev": 0.199, "insulator_gap_ev": 0.081}, "partly_crystallised_but_counted_with_the_rest": {"stacks": "0 of 10", "cells_of_the_glass": "0 of 6"}, "definitions": "The barrier for holes is the channel's valence edge less the insulator's, and that for electrons is the insulator's conduction edge less the channel's. By our own rule, the glass's valence edge passes over one filled level for every 20 anions, which in oxides usually puts it 0.2 to 0.7 eV under the highest, and with nitrogen can put it further. Its conduction edge passes over up to as many empty levels that are spread over fewer than ten atoms.", "run_times": ["r²SCAN and HSE06 on the channel's crystal in our DFT code (4 atoms): 11 s on 16 vCPUs (Intel Xeon).", "melt, quench and vibrations of the glass with PET-MAD, 6 runs (131 atoms): 1,914 to 2,670 s each on 4 vCPUs (AMD EPYC).", "r²SCAN relaxation of the glass in our DFT code, 6 runs (131 atoms): 128 to 364 s each on 16 vCPUs (Intel Xeon).", "levels of the glass in our DFT code, once with HSE06 and twice with dielectric-dependent PBE0, 6 runs (131 atoms): 288 to 457 s each on 16 vCPUs (Intel Xeon).", "melt and quench of the insulator on the channel with PET-MAD, 10 runs (309 atoms): 590 to 2,014 s each on 16 vCPUs (AMD EPYC, Intel Xeon).", "r²SCAN relaxation of the stack in our DFT code, 10 runs (399 atoms): 454 to 1,066 s each on 16 vCPUs (Intel Xeon)."]}